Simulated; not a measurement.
{"material": "amorphous Al₀.₉Hf₀.₁O₁.₅₅ on Si", "family": "amorphous insulators on silicon, germanium and other cubic channels", "design": {"channel": "Si", "host": "Al", "guest": "Hf", "share": 0.1, "nitrogen": 0}, "what": "one periodic stack of amorphous Al₀.₉Hf₀.₁O₁.₅₅ and Si(001), with two interfaces", "formula": "Al46Hf5O95Si88", "method": "A stack is periodic, with two abrupt interfaces on Si(001), and has no native oxide, interlayer, hydrogen or fixed charge. The insulator has just enough extra anions to take the electrons of the faces' cut bonds. The insulator was melted and quenched between the faces by the learned potential PET-MAD, with every mass set to 25 u, under restraints that keep the channel whole, its back bonds free of anions, the anions apart and the film unpolarised. Then r²SCAN relaxed it for up to about eight steps at one k-point, with the channel's inner planes held, and lined up the two sides by the potentials at their atoms. The insulator's edges are medians over 6 cells of the glass alone, which PET-MAD quenched and r²SCAN relaxed. They are from PBE0 with 1/ε∞ of exact exchange, in one snapshot of PET-MAD's zero-point and 300 K vibrations. The channel's edges are HSE06's at r²SCAN's lattice, with the valence edge raised as spin–orbit coupling raises r²SCAN's. The code is our DFT code, but for the channel's lattice and spin–orbit shift and the glass's ε∞, which are VASP's.", "check_against_measurements": {"summary": "This method failed its check, against internal photoemission from one group on 12 channels and photoemission from seven groups on silicon. Between channels, a change in the insulator's conduction edge over the channel's valence edge was 0.68 eV off (root mean square), where 0.5 was allowed and predicting no change gives 0.70. A change of insulator was 0.69 eV off for electrons, against 0.64, and 0.87 for holes, against 0.92. Without silica, both were about twice as far off as predicting no change. Against internal photoemission, the conduction edges of insulators other than silica lay 0.5 eV too low on silicon, on average, and 0.5 eV too high on germanium. Barriers for holes were 0.7 eV too high on average, and Al₂O₃'s and HfO₂'s on silicon 0.9 to 2.3 eV too high. Nine of the alloy channels weren't compared, SiGe among them. The channel's gap, which the barrier for electrons subtracts, is unchecked, as are the density, the permittivity and the bonds.", "properties": {}}, "caveats": ["The potential feels no long-range field, and it sets where the ions near the interface end up, and so the interface's dipole. Melting eight pairs again in r²SCAN moved their mean barriers by up to 0.7 eV, and the standard errors leave that out.", "A stack has a gap if r²SCAN gives it over 0.3 eV at its one k-point. The others are averaged in, and the mean is unsound if they are the majority.", "By our own rule, a cell is partly crystallised if its cations' strongest Bragg peak is over half a perfect crystal's. Glassy ones have 0.15 to 0.4 of it, and some lie between.", "The hybrid's gaps of these glasses can miss those of real films by about 2 eV either way. Silica's is 9.9 eV against a measured 8.9 (Afanas'ev and Stesmans, 2000)."], "why_null": "On silicon, melts by this potential put the conduction edges of Al₂O₃, AlN and ZrO₂ 0.9 to 1.7 eV below those from internal photoemission, so such melts' barriers are left null where the cations are mostly Al or mostly Zr.", "against_photoemission": "This very pair wasn't compared. In the check's Al₂O₃ on Si, the insulator's conduction edge over the channel's valence edge is 1.37 eV below the median of 4 series of measurements (whose values span 0.6 eV), and the barrier for holes is 1.87 eV above the median of 6 series of measurements (whose values span 1.0 eV). This design may miss by another amount.", "this_stack": {"electron_barrier_ev": null, "hole_barrier_ev": null, "r2scan_gap_at_one_k_point_ev": 1.204}, "mean_of_all_stacks": {"electron_barrier_ev": null, "hole_barrier_ev": null, "percent_with_a_gap": 90.0}, "partly_crystallised": false, "strongest_bragg_peak_of_the_cations": 0.434, "mean_atom_of_the_channel_faces": {"bonds_to_insulator_anions": 2.0, "bonds_to_insulator_cations": 0.062, "bonds_along_the_face": 0.0, "share_with_under_four_bonds": 0.0}, "largest_force_left_ev_angstrom": 0.11, "quench_ps": 13.8, "structure_from_learned_potential": {"lattice_angstrom": [[10.88, 0.0, 0.0], [0.0, 10.88, 0.0], [0.0, 0.0, 30.49]], "sites_fractional": [["Si", 0.0197, 0.0322, 0.4493], ["Si", 0.2346, 0.2349, 0.4519], ["Si", 0.9904, 0.4854, 0.4392], ["Si", 0.2768, 0.7744, 0.4498], ["Si", 0.4852, 0.986, 0.4466], ["Si", 0.7915, 0.2754, 0.4474], ["Si", 0.5214, 0.5209, 0.4424], ["Si", 0.7347, 0.7362, 0.4436], ["Si", 0.1332, 0.3704, 0.4007], ["Si", 0.3769, 0.1316, 0.4049], ["Si", 0.1249, 0.8779, 0.4072], ["Si", 0.3756, 0.6307, 0.4018], ["Si", 0.6352, 0.3748, 0.4035], ["Si", 0.8845, 0.1312, 0.4002], ["Si", 0.6279, 0.8814, 0.4014], ["Si", 0.8757, 0.6272, 0.3996], ["Si", 0.0058, 0.2529, 0.3551], ["Si", 0.2506, 0.0023, 0.3595], ["Si", 0.0037, 0.7561, 0.3585], ["Si", 0.2531, 0.5022, 0.3575], ["Si", 0.503, 0.2526, 0.359], ["Si", 0.7546, 0.0045, 0.3575], ["Si", 0.5023, 0.7536, 0.3567], ["Si", 0.751, 0.5006, 0.3561], ["Si", 0.125, 0.125, 0.3122], ["Si", 0.375, 0.375, 0.3122], ["Si", 0.125, 0.625, 0.3122], ["Si", 0.375, 0.875, 0.3122], ["Si", 0.625, 0.125, 0.3122], ["Si", 0.875, 0.375, 0.3122], ["Si", 0.625, 0.625, 0.3122], ["Si", 0.875, 0.875, 0.3122], ["Si", 0.0, 0.0, 0.2676], ["Si", 0.25, 0.25, 0.2676], ["Si", 0.0, 0.5, 0.2676], ["Si", 0.25, 0.75, 0.2676], ["Si", 0.5, 0.0, 0.2676], ["Si", 0.75, 0.25, 0.2676], ["Si", 0.5, 0.5, 0.2676], ["Si", 0.75, 0.75, 0.2676], ["Si", 0.125, 0.375, 0.223], ["Si", 0.375, 0.125, 0.223], ["Si", 0.125, 0.875, 0.223], ["Si", 0.375, 0.625, 0.223], ["Si", 0.625, 0.375, 0.223], ["Si", 0.875, 0.125, 0.223], ["Si", 0.625, 0.875, 0.223], ["Si", 0.875, 0.625, 0.223], ["Si", 0.0, 0.25, 0.1784], ["Si", 0.25, 0.0, 0.1784], ["Si", 0.0, 0.75, 0.1784], ["Si", 0.25, 0.5, 0.1784], ["Si", 0.5, 0.25, 0.1784], ["Si", 0.75, 0.0, 0.1784], ["Si", 0.5, 0.75, 0.1784], ["Si", 0.75, 0.5, 0.1784], ["Si", 0.125, 0.125, 0.1338], ["Si", 0.375, 0.375, 0.1338], ["Si", 0.125, 0.625, 0.1338], ["Si", 0.375, 0.875, 0.1338], ["Si", 0.625, 0.125, 0.1338], ["Si", 0.875, 0.375, 0.1338], ["Si", 0.625, 0.625, 0.1338], ["Si", 0.875, 0.875, 0.1338], ["Si", 0.0026, 0.9985, 0.0898], ["Si", 0.2491, 0.2498, 0.0886], ["Si", 0.0061, 0.4959, 0.0873], ["Si", 0.254, 0.7405, 0.0879], ["Si", 0.5088, 0.9975, 0.0895], ["Si", 0.7494, 0.2456, 0.0884], ["Si", 0.5021, 0.5008, 0.0877], ["Si", 0.7464, 0.7497, 0.0881], ["Si", 0.1284, 0.3668, 0.0383], ["Si", 0.3818, 0.124, 0.0486], ["Si", 0.1237, 0.8664, 0.0469], ["Si", 0.3824, 0.621, 0.0381], ["Si", 0.6236, 0.3709, 0.0441], ["Si", 0.8775, 0.1193, 0.044], ["Si", 0.6299, 0.8786, 0.04], ["Si", 0.87, 0.6178, 0.0464], ["Si", 0.9688, 0.2638, 0.9967], ["Si", 0.2611, 0.9904, 0.0084], ["Si", 0.9852, 0.7502, 0.0034], ["Si", 0.2895, 0.4569, 0.9955], ["Si", 0.4974, 0.2455, 0.9994], ["Si", 0.7924, 0.9704, 0.9953], ["Si", 0.4717, 0.7905, 0.9964], ["Si", 0.7658, 0.477, 0.0001], ["O", 0.6561, 0.5126, 0.6557], ["Al", 0.0156, 0.6429, 0.6088], ["O", 0.3826, 0.8798, 0.4549], ["Al", 0.6406, 0.5357, 0.9059], ["O", 0.9562, 0.5414, 0.6971], ["O", 0.0199, 0.7258, 0.7481], ["Al", 0.5551, 0.8055, 0.895], ["Al", 0.671, 0.7912, 0.6752], ["O", 0.2165, 0.9826, 0.8968], ["O", 0.887, 0.5501, 0.6059], ["O", 0.1966, 0.2587, 0.9032], ["O", 0.1618, 0.3073, 0.8112], ["O", 0.9999, 0.014, 0.8985], ["O", 0.2842, 0.2901, 0.4983], ["O", 0.0105, 0.336, 0.6302], ["O", 0.2477, 0.7352, 0.4996], ["O", 0.1705, 0.1463, 0.6244], ["O", 0.7778, 0.6894, 0.6992], ["O", 0.4131, 0.8502, 0.8675], ["Al", 0.6533, 0.6142, 0.7852], ["O", 0.0248, 0.5651, 0.8167], ["O", 0.8478, 0.1169, 0.7429], ["O", 0.621, 0.9087, 0.7092], ["O", 0.1192, 0.9681, 0.7583], ["Al", 0.2842, 0.0025, 0.7699], ["O", 0.723, 0.0933, 0.6627], ["O", 0.8688, 0.3729, 0.9856], ["O", 0.7972, 0.3394, 0.6971], ["O", 0.5258, 0.7659, 0.9486], ["O", 0.7432, 0.3007, 0.7978], ["Al", 0.1313, 0.5949, 0.9252], ["O", 0.3313, 0.7144, 0.5928], ["Al", 0.7789, 0.5122, 0.6959], ["Al", 0.6455, 0.6837, 0.5195], ["O", 0.5814, 0.1782, 0.9644], ["O", 0.2785, 0.5137, 0.5465], ["Al", 0.9046, 0.9046, 0.6388], ["O", 0.3663, 0.2316, 0.6763], ["O", 0.9233, 0.9153, 0.6972], ["O", 0.6598, 0.9242, 0.8789], ["O", 0.2318, 0.5876, 0.7503], ["O", 0.3601, 0.8898, 0.9885], ["O", 0.1605, 0.3689, 0.7039], ["Al", 0.9877, 0.0345, 0.7295], ["O", 0.762, 0.7726, 0.4948], ["O", 0.8911, 0.8585, 0.9848], ["O", 0.6186, 0.6336, 0.4617], ["Al", 0.5202, 0.8968, 0.7588], ["Al", 0.4738, 0.7912, 0.5993], ["O", 0.4796, 0.619, 0.7286], ["Al", 0.1212, 0.2708, 0.7534], ["O", 0.6071, 0.1985, 0.7252], ["Hf", 0.7377, 0.8577, 0.8225], ["O", 0.1956, 0.7246, 0.8998], ["O", 0.7925, 0.6664, 0.8106], ["Al", 0.3785, 0.3973, 0.5252], ["O", 0.7103, 0.0347, 0.5647], ["Al", 0.2193, 0.7791, 0.5537], ["O", 0.1302, 0.1294, 0.4621], ["Al", 0.4127, 0.328, 0.629], ["Al", 0.9353, 0.7388, 0.6999], ["O", 0.0447, 0.1741, 0.5553], ["O", 0.9494, 0.0018, 0.5982], ["Al", 0.1044, 0.0433, 0.5864], ["O", 0.1416, 0.5633, 0.635], ["O", 0.9462, 0.2596, 0.8638], ["Al", 0.084, 0.8689, 0.8851], ["Hf", 0.065, 0.5407, 0.7573], ["O", 0.413, 0.4992, 0.6408], ["Al", 0.1998, 0.2159, 0.6759], ["O", 0.3229, 0.0797, 0.8216], ["O", 0.9419, 0.0077, 0.4948], ["O", 0.3579, 0.3599, 0.8536], ["O", 0.5737, 0.2914, 0.638], ["O", 0.6329, 0.675, 0.8765], ["Al", 0.44, 0.5003, 0.8473], ["O", 0.2523, 0.4914, 0.9432], ["Al", 0.5128, 0.5828, 0.6743], ["Al", 0.3207, 0.2476, 0.8107], ["O", 0.7396, 0.1818, 0.8865], ["O", 0.0903, 0.6767, 0.5598], ["O", 0.1544, 0.832, 0.8298], ["Al", 0.696, 0.0497, 0.7309], ["Hf", 0.901, 0.6003, 0.8603], ["O", 0.9887, 0.196, 0.9487], ["Al", 0.6805, 0.2436, 0.6754], ["O", 0.6511, 0.5619, 0.554], ["O", 0.8875, 0.3883, 0.4586], ["Al", 0.4322, 0.1894, 0.7295], ["O", 0.535, 0.0246, 0.4948], ["Al", 0.0882, 0.3377, 0.8662], ["O", 0.9525, 0.7608, 0.8809], ["Al", 0.6657, 0.0047, 0.62], ["Al", 0.0669, 0.4476, 0.666], ["Al", 0.1256, 0.5408, 0.5278], ["O", 0.5514, 0.7939, 0.546], ["O", 0.0542, 0.4133, 0.5541], ["O", 0.4751, 0.3582, 0.5707], ["O", 0.386, 0.3396, 0.9734], ["Al", 0.2858, 0.5419, 0.6056], ["O", 0.517, 0.9545, 0.601], ["Hf", 0.644, 0.4233, 0.5926], ["Al", 0.883, 0.1224, 0.9103], ["O", 0.6506, 0.9884, 0.784], ["Al", 0.0461, 0.8446, 0.7877], ["O", 0.0494, 0.4864, 0.8924], ["O", 0.2584, 0.359, 0.6097], ["O", 0.1936, 0.9277, 0.5675], ["O", 0.7031, 0.5383, 0.9579], ["Al", 0.6038, 0.3685, 0.7767], ["O", 0.7693, 0.0364, 0.9471], ["O", 0.1906, 0.0817, 0.976], ["O", 0.5397, 0.7292, 0.648], ["O", 0.5962, 0.7666, 0.7861], ["O", 0.7757, 0.2073, 0.4945], ["O", 0.5656, 0.4944, 0.8121], ["O", 0.9837, 0.7633, 0.6438], ["Al", 0.5773, 0.9579, 0.5428], ["O", 0.7904, 0.3172, 0.5788], ["O", 0.4711, 0.4632, 0.4867], ["O", 0.9811, 0.3562, 0.7607], ["O", 0.3601, 0.8349, 0.7695], ["O", 0.0713, 0.1601, 0.7095], ["Al", 0.7933, 0.3067, 0.8549], ["O", 0.4861, 0.4783, 0.9027], ["O", 0.068, 0.5547, 0.4764], ["O", 0.7656, 0.4587, 0.8749], ["Al", 0.8442, 0.2802, 0.7506], ["Al", 0.9217, 0.4056, 0.5874], ["O", 0.0496, 0.6614, 0.9677], ["O", 0.4273, 0.0291, 0.7402], ["Al", 0.3621, 0.6686, 0.7649], ["Al", 0.6247, 0.0921, 0.9155], ["O", 0.9016, 0.9056, 0.7996], ["Al", 0.2867, 0.7542, 0.8534], ["O", 0.4752, 0.0957, 0.8952], ["O", 0.4555, 0.2951, 0.7758], ["Al", 0.1245, 0.2862, 0.5888], ["Hf", 0.8687, 0.1154, 0.5393], ["O", 0.6911, 0.4933, 0.7461], ["O", 0.2654, 0.1834, 0.7522], ["Al", 0.3616, 0.0084, 0.8731], ["Al", 0.3402, 0.3604, 0.9134], ["O", 0.358, 0.6285, 0.8254], ["Al", 0.1326, 0.1071, 0.9237], ["O", 0.7477, 0.8669, 0.632]]}, "structure_after_r2scan": {"lattice_angstrom": [[10.88, 0.0, 0.0], [0.0, 10.88, 0.0], [0.0, 0.0, 30.49]], "sites_fractional": [["Si", 0.0169, 0.0281, 0.4471], ["Si", 0.2271, 0.2321, 0.4494], ["Si", 0.985, 0.4843, 0.4386], ["Si", 0.2731, 0.7755, 0.4494], ["Si", 0.4818, 0.9847, 0.4456], ["Si", 0.7902, 0.2733, 0.4479], ["Si", 0.5151, 0.5185, 0.4427], ["Si", 0.7291, 0.7341, 0.4441], ["Si", 0.1278, 0.3702, 0.4001], ["Si", 0.3734, 0.1299, 0.4043], ["Si", 0.1229, 0.8757, 0.4061], ["Si", 0.371, 0.629, 0.4022], ["Si", 0.6314, 0.372, 0.4049], ["Si", 0.8802, 0.13, 0.4001], ["Si", 0.6255, 0.8801, 0.4014], ["Si", 0.8713, 0.6272, 0.3999], ["Si", 0.0028, 0.2507, 0.3548], ["Si", 0.249, 0.0006, 0.3587], ["Si", 0.0012, 0.7537, 0.358], ["Si", 0.2508, 0.5004, 0.3571], ["Si", 0.5013, 0.2511, 0.3588], ["Si", 0.7525, 0.0026, 0.357], ["Si", 0.5, 0.7511, 0.3568], ["Si", 0.748, 0.498, 0.3565], ["Si", 0.125, 0.125, 0.3122], ["Si", 0.375, 0.375, 0.3122], ["Si", 0.125, 0.625, 0.3122], ["Si", 0.375, 0.875, 0.3122], ["Si", 0.625, 0.125, 0.3122], ["Si", 0.875, 0.375, 0.3122], ["Si", 0.625, 0.625, 0.3122], ["Si", 0.875, 0.875, 0.3122], ["Si", 0.0, 0.0, 0.2676], ["Si", 0.25, 0.25, 0.2676], ["Si", 0.0, 0.5, 0.2676], ["Si", 0.25, 0.75, 0.2676], ["Si", 0.5, 0.0, 0.2676], ["Si", 0.75, 0.25, 0.2676], ["Si", 0.5, 0.5, 0.2676], ["Si", 0.75, 0.75, 0.2676], ["Si", 0.125, 0.375, 0.223], ["Si", 0.375, 0.125, 0.223], ["Si", 0.125, 0.875, 0.223], ["Si", 0.375, 0.625, 0.223], ["Si", 0.625, 0.375, 0.223], ["Si", 0.875, 0.125, 0.223], ["Si", 0.625, 0.875, 0.223], ["Si", 0.875, 0.625, 0.223], ["Si", 0.0, 0.25, 0.1784], ["Si", 0.25, 0.0, 0.1784], ["Si", 0.0, 0.75, 0.1784], ["Si", 0.25, 0.5, 0.1784], ["Si", 0.5, 0.25, 0.1784], ["Si", 0.75, 0.0, 0.1784], ["Si", 0.5, 0.75, 0.1784], ["Si", 0.75, 0.5, 0.1784], ["Si", 0.125, 0.125, 0.1338], ["Si", 0.375, 0.375, 0.1338], ["Si", 0.125, 0.625, 0.1338], ["Si", 0.375, 0.875, 0.1338], ["Si", 0.625, 0.125, 0.1338], ["Si", 0.875, 0.375, 0.1338], ["Si", 0.625, 0.625, 0.1338], ["Si", 0.875, 0.875, 0.1338], ["Si", 0.0013, 0.9992, 0.0896], ["Si", 0.2472, 0.2511, 0.0889], ["Si", 0.0032, 0.4979, 0.0877], ["Si", 0.2522, 0.7425, 0.0878], ["Si", 0.5073, 0.9987, 0.0899], ["Si", 0.7476, 0.2467, 0.0889], ["Si", 0.4987, 0.5052, 0.0885], ["Si", 0.7453, 0.751, 0.0885], ["Si", 0.1224, 0.3683, 0.039], ["Si", 0.3782, 0.1233, 0.0492], ["Si", 0.1217, 0.8676, 0.0465], ["Si", 0.3809, 0.625, 0.0375], ["Si", 0.6211, 0.3767, 0.0462], ["Si", 0.8735, 0.1194, 0.0441], ["Si", 0.627, 0.8794, 0.0404], ["Si", 0.8686, 0.6205, 0.0463], ["Si", 0.9641, 0.2646, 0.9976], ["Si", 0.2604, 0.9894, 0.0082], ["Si", 0.9816, 0.754, 0.0032], ["Si", 0.2813, 0.4616, 0.997], ["Si", 0.4881, 0.2568, 0.0039], ["Si", 0.7867, 0.9711, 0.9957], ["Si", 0.4727, 0.7936, 0.9952], ["Si", 0.7635, 0.479, 0.0016], ["O", 0.6405, 0.5076, 0.6562], ["Al", 0.0061, 0.6422, 0.6097], ["O", 0.3821, 0.877, 0.4558], ["Al", 0.6292, 0.5101, 0.9097], ["O", 0.9425, 0.5374, 0.6977], ["O", 0.0074, 0.7183, 0.7485], ["Al", 0.5434, 0.7877, 0.8915], ["Al", 0.6575, 0.7877, 0.674], ["O", 0.2138, 0.983, 0.8961], ["O", 0.876, 0.5531, 0.6079], ["O", 0.1928, 0.2565, 0.9038], ["O", 0.1494, 0.2993, 0.8122], ["O", 0.9959, 0.0154, 0.898], ["O", 0.2748, 0.289, 0.4955], ["O", 0.9887, 0.334, 0.6306], ["O", 0.2373, 0.7415, 0.4992], ["O", 0.1493, 0.1427, 0.6307], ["O", 0.7643, 0.6866, 0.6987], ["O", 0.4072, 0.8488, 0.8652], ["Al", 0.644, 0.605, 0.7859], ["O", 0.0098, 0.5591, 0.8161], ["O", 0.8214, 0.1151, 0.7425], ["O", 0.6034, 0.9056, 0.7071], ["O", 0.1205, 0.9585, 0.7554], ["Al", 0.2756, 0.0044, 0.7695], ["O", 0.697, 0.0939, 0.6641], ["O", 0.8644, 0.3738, 0.9858], ["O", 0.7847, 0.3375, 0.6961], ["O", 0.5331, 0.7761, 0.9478], ["O", 0.7297, 0.2968, 0.7982], ["Al", 0.1295, 0.5977, 0.9254], ["O", 0.3202, 0.7093, 0.5918], ["Al", 0.7654, 0.5098, 0.6953], ["Al", 0.634, 0.6837, 0.5195], ["O", 0.5729, 0.2031, 0.966], ["O", 0.2625, 0.509, 0.5457], ["Al", 0.8931, 0.9015, 0.6405], ["O", 0.3483, 0.2318, 0.677], ["O", 0.9062, 0.9098, 0.6987], ["O", 0.6705, 0.8684, 0.8708], ["O", 0.2184, 0.5847, 0.751], ["O", 0.3588, 0.8904, 0.9869], ["O", 0.1378, 0.362, 0.7062], ["Al", 0.9605, 0.0205, 0.7378], ["O", 0.7545, 0.7697, 0.4957], ["O", 0.8868, 0.8617, 0.9837], ["O", 0.6124, 0.6317, 0.4617], ["Al", 0.5078, 0.8916, 0.757], ["Al", 0.4618, 0.7888, 0.5975], ["O", 0.463, 0.6131, 0.7265], ["Al", 0.0993, 0.2628, 0.7565], ["O", 0.5898, 0.2108, 0.726], ["Hf", 0.7367, 0.855, 0.8132], ["O", 0.1942, 0.7248, 0.899], ["O", 0.7768, 0.6632, 0.815], ["Al", 0.3644, 0.3953, 0.5235], ["O", 0.7023, 0.0311, 0.5643], ["Al", 0.2073, 0.7764, 0.5535], ["O", 0.1241, 0.1267, 0.4615], ["Al", 0.3919, 0.3223, 0.6286], ["Al", 0.9222, 0.7344, 0.7004], ["O", 0.0381, 0.1657, 0.5571], ["O", 0.9389, 0.9954, 0.599], ["Al", 0.0951, 0.0387, 0.5906], ["O", 0.1294, 0.5587, 0.6359], ["O", 0.9391, 0.2601, 0.8653], ["Al", 0.0828, 0.8702, 0.8845], ["Hf", 0.0533, 0.533, 0.7566], ["O", 0.4, 0.4951, 0.6385], ["Al", 0.1827, 0.2009, 0.6842], ["O", 0.3174, 0.0857, 0.8221], ["O", 0.9413, 0.9958, 0.493], ["O", 0.3372, 0.3792, 0.8542], ["O", 0.5524, 0.2891, 0.6379], ["O", 0.555, 0.6292, 0.8782], ["Al", 0.4458, 0.512, 0.8526], ["O", 0.2499, 0.4945, 0.9436], ["Al", 0.4974, 0.5796, 0.6726], ["Al", 0.311, 0.2564, 0.8143], ["O", 0.7329, 0.1859, 0.8878], ["O", 0.0796, 0.6722, 0.5603], ["O", 0.1497, 0.8313, 0.8292], ["Al", 0.6734, 0.0518, 0.7277], ["Hf", 0.8989, 0.5989, 0.8623], ["O", 0.9838, 0.1951, 0.9495], ["Al", 0.6633, 0.2486, 0.6746], ["O", 0.632, 0.567, 0.5563], ["O", 0.8831, 0.3882, 0.4591], ["Al", 0.4147, 0.1908, 0.7297], ["O", 0.5319, 0.0271, 0.4937], ["Al", 0.0829, 0.3373, 0.8675], ["O", 0.9537, 0.7612, 0.8787], ["Al", 0.6529, 0.004, 0.6196], ["Al", 0.0514, 0.4417, 0.6662], ["Al", 0.1088, 0.5335, 0.5286], ["O", 0.5384, 0.7954, 0.5443], ["O", 0.0339, 0.4088, 0.555], ["O", 0.455, 0.3504, 0.5695], ["O", 0.3727, 0.3419, 0.978], ["Al", 0.2709, 0.5371, 0.6045], ["O", 0.5057, 0.9529, 0.5998], ["Hf", 0.6182, 0.4234, 0.5925], ["Al", 0.879, 0.1257, 0.9099], ["O", 0.6351, 0.9862, 0.7813], ["Al", 0.0497, 0.8386, 0.785], ["O", 0.0461, 0.4876, 0.893], ["O", 0.2398, 0.356, 0.6091], ["O", 0.1841, 0.9227, 0.5718], ["O", 0.7013, 0.5401, 0.9585], ["Al", 0.589, 0.3602, 0.7754], ["O", 0.7573, 0.0382, 0.9472], ["O", 0.1882, 0.0788, 0.9755], ["O", 0.5281, 0.7251, 0.646], ["O", 0.5931, 0.7594, 0.7814], ["O", 0.781, 0.2041, 0.4956], ["O", 0.5536, 0.4857, 0.8107], ["O", 0.9745, 0.7616, 0.6452], ["Al", 0.5673, 0.9585, 0.542], ["O", 0.7662, 0.3252, 0.5812], ["O", 0.4632, 0.465, 0.4876], ["O", 0.9626, 0.3523, 0.7641], ["O", 0.3534, 0.8305, 0.7691], ["O", 0.0418, 0.1519, 0.7164], ["Al", 0.7861, 0.307, 0.854], ["O", 0.4901, 0.4271, 0.9061], ["O", 0.0608, 0.5525, 0.4765], ["O", 0.7591, 0.458, 0.8757], ["Al", 0.8282, 0.2769, 0.7496], ["Al", 0.9006, 0.4079, 0.5883], ["O", 0.0438, 0.6671, 0.9661], ["O", 0.4179, 0.0299, 0.7402], ["Al", 0.3519, 0.6624, 0.7647], ["Al", 0.6189, 0.1148, 0.922], ["O", 0.9074, 0.9187, 0.7892], ["Al", 0.2816, 0.7525, 0.8515], ["O", 0.4837, 0.0764, 0.8967], ["O", 0.4361, 0.2926, 0.7768], ["Al", 0.1045, 0.2823, 0.5916], ["Hf", 0.8675, 0.0989, 0.5377], ["O", 0.6837, 0.4893, 0.7464], ["O", 0.2462, 0.1766, 0.7482], ["Al", 0.3605, 0.0065, 0.8726], ["Al", 0.3352, 0.3605, 0.9145], ["O", 0.3504, 0.6269, 0.8244], ["Al", 0.1286, 0.1059, 0.9241], ["O", 0.7361, 0.8675, 0.6322]]}, "definitions": "The barrier for holes is the channel's valence edge less the insulator's, and that for electrons is the insulator's conduction edge less the channel's. By our own rule, the glass's valence edge passes over one filled level for every 20 anions, which in oxides usually puts it 0.2 to 0.7 eV under the highest, and with nitrogen can put it further. Its conduction edge passes over up to as many empty levels that are spread over fewer than ten atoms.", "run_times": ["r²SCAN and HSE06 on the channel's crystal in our DFT code (8 atoms): 26 s on 16 vCPUs (Intel Xeon).", "melt, quench and vibrations of the glass with PET-MAD, 6 runs (120 atoms): 1,011 to 3,952 s each on 4 vCPUs (AMD EPYC, Intel Xeon).", "r²SCAN relaxation of the glass in our DFT code, 6 runs (120 atoms): 106 to 282 s each on 16 vCPUs (AMD EPYC, Intel Xeon).", "levels of the glass in our DFT code, once with HSE06 and twice with dielectric-dependent PBE0, 6 runs (120 atoms): 231 to 403 s each on 16 vCPUs (AMD EPYC, Intel Xeon).", "melt and quench of the insulator on the channel with PET-MAD, 10 runs (234 atoms): 991 to 3,363 s each on 16 vCPUs (AMD EPYC).", "r²SCAN relaxation of the stack in our DFT code, 10 runs (234 atoms): 95 to 232 s each on 16 vCPUs (AMD EPYC, Intel Xeon)."]}